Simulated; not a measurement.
{"formula": "Ti2RhPd", "space_group": "I4/mmm", "property": "Bader charges", "method": {"name": "r²SCAN, with Bader's analysis of the density", "program": "our DFT code", "known_error": "In our tests on over 100 crystals, our DFT code's and VASP's mean charges of an element differed by 0.01 e in the median, and by about 0.3 e at most, in perchlorates, where our DFT code's match a calculation with all the electrons."}, "notes": ["A Bader charge is not an oxidation state: in a salt it's usually smaller, and in an alloy it also counts how the atoms share the space.", "Our own script averages the atoms' charges, and gives any maximum of the density on a bond between two like atoms of a non-metal or metalloid to those atoms.", "Electrons between the atoms, as in an electride, count as an atom's unless the density has a maximum there."], "caution": "The crystal's structure or ground state is in some doubt; see the notes after the results.", "structure": {"cell": {"a": 4.077, "c": 7.257}, "sites": [["Ti", "4d", 0, 0.5, 0.25], ["Rh", "2a", 0, 0, 0], ["Pd", "2b", 0, 0, 0.5]], "relaxed_in": "r²SCAN", "starting_structure": "a calculated one from the Alexandria database"}, "values": {"mean_charges_e": {"Ti": 1.34, "Rh": -1.45, "Pd": -1.24}, "mean_basin_volumes_Å3": {"Ti": 10.2, "Rh": 20.5, "Pd": 19.3}}, "ground_state": {"method": "r²SCAN", "program": "our DFT code", "energy_above_hull_meV_per_atom": 43, "magnetic_order": "antiferromagnetic"}, "notes_on_the_results": {"notes": ["The remaining notes are on the crystal's structure and ground state.", "The crystal's relaxation moved far from the starting structure.", "Only some starts reach its moments, and DFT often gives such a metal moments that the real one lacks, so this one's may not be real.", "Against the structure on which the magnetic orders were first compared, the lowest one's relaxation strains the crystal by up to 12.1%."]}, "run_times": {"this_property": ["Our DFT code, r²SCAN single point with Bader charges (8 atoms, 1,728 k-points, spin-polarised): 38 s on 16 vCPUs (Intel Xeon)."]}}